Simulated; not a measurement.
{"formula": "GeSe", "space_group": "Fm-3m", "property": "point defect", "of": {"defect": "Se vacancy"}, "method": {"name": "r²SCAN supercell at one k-point, searched from several starting structures in PBEsol, corrected for its size, and set against HSE06's band edges", "program": "VASP 6.6.1, with our DFT code for the band edges and the permittivity, and pydefect 0.10.1 for the correction", "known_error": "Seven anion vacancies' levels were 0.6 eV from measured ones on average; formation energies were 0.5 eV off for Schottky and Frenkel pairs, nearly all in halides, and a like calculation of neutral oxygen vacancies was 0.8 eV off; those tests had no host whose gap r²SCAN closes."}, "notes": ["The remaining notes are on the crystal's structure and ground state.", "A real form can lie above another if it is made at high pressure or temperature. DFT can also misrank two forms, as r²SCAN puts rutile above anatase, and hcp Co above bcc."], "caution": "Some of these results are doubtful; see the notes after them.", "values": {"stable_charges": null, "transition_levels": null, "formation_energy_with_fermi_level_at_valence_band_top_eV": null, "formation_energy_with_fermi_level_in_mid_gap_eV": null}, "structure": {"cell": {"a": 5.619}, "sites": [["Ge", "4a", 0, 0, 0], ["Se", "4b", 0.5, 0.5, 0.5]], "relaxed_in": "r²SCAN", "starting_structure": "a calculated one from the Materials Project"}, "ground_state": {"method": "r²SCAN", "program": "our DFT code", "energy_above_hull_meV_per_atom": 100, "magnetic_order": "none"}, "notes_on_the_results": {"notes": ["Charges from +2 to 0 were calculated, in a supercell of 54 atoms whose images lie 11.9 Å apart. There, at one mean-value k-point, away from Γ, VASP relaxed seven defect structures with PBEsol, and then, with r²SCAN, the best at each charge that the defect held. A relaxation stops, often at its first step in the second functional, once it is predicted to gain under 4 meV more in the first or 8 meV in the second, and that gain is counted. One that runs out of steps may have up to 50 meV left. The size correction (after Kumagai and Oba) uses a static permittivity taken as over 200. In our DFT code's perturbation theory with r²SCAN a polar vibration is imaginary, at 119i cm⁻¹, perhaps only for want of k-points, and that vibration is taken as real and very soft. That functional gives this crystal next to no gap, so the permittivity is a rough one, from a coarse k-mesh that avoids the points of high symmetry.", "The band edges are HSE06's, by our DFT code, 0.2 eV apart. Aligned by the mean electrostatic potential, HSE06's valence-band top lies 0.09 eV below r²SCAN's, and its conduction-band bottom 0.06 eV above r²SCAN's, whose gap is 0.01 eV with the supercell's settings. Since its bands meet or nearly do, r²SCAN's edges needn't be the same states as HSE06's, so whatever rests on them is rough. Unless it is said below, a deep level stays put while those edges move, so its depth changes by that edge's shift.", "The defect's levels aren't settled, since the perfect crystal itself gains by the distortion that the defect sets off.", "What follows is what came out all the same, and none of it is settled. Started from the distortion around one of the defect's states, the perfect supercell falls by 1.30 eV in PBEsol, and each state's energy may hold a gain of that kind. The states that are counted give no level in the gap.", "At a charge of 0, its 6 nearest Ge (at first 2.81 Å away) move by up to 0.1 Å outwards and 0.7 Å inwards.", "Formation energy, not settled: −0.29 eV with the Fermi level in mid-gap (−0.29 eV at the valence-band top and −0.29 eV at the conduction-band bottom), under the conditions of growth that favour the defect most, with a chemical potential, counted from the element at 0 K, of −0.48 eV for Se, in equilibrium with elemental Ge. Where the energy is below zero, the defect would form until it had moved the Fermi level. These energies put the crystal 100 meV per atom above its competing phases of other formulas, so it is taken as level with them, which narrows the chemical potentials' range or fixes them.", "No run was made at a negative charge, since the search stops where PBEsol shows no level of the defect's own for more electrons, so such a state isn't ruled out.", "The remaining notes are on the crystal's structure and ground state.", "Another structure of this formula, one from Alexandria in space group R-3m, whose strongest bonds, judged by their lengths, form layers, lies 97 meV per atom below the crystal.", "Another structure of this formula, a measured one (COD 1528768) in space group Pnma, whose strongest bonds, judged by their lengths, form layers, lies 64 meV per atom below the crystal.", "The ground state's bands, in r²SCAN, touch or overlap only slightly, and that functional can close a real gap."]}, "run_times": {"this_property": ["Our DFT code, r²SCAN single point, 2 runs (2 atoms): 4 s (6×6×6 k-mesh) and 6 s (17×17×17 k-mesh) on 4 vCPUs (AMD EPYC).", "Our DFT code, HSE06 single point with band energies, 4 runs (2 atoms, 7×7×7 k-mesh): from 9 s (bands at 2 k-points) to 18 s (bands at 3 k-points) on 16 vCPUs (AMD EPYC), summing to 62 s.", "Our DFT code, r²SCAN single point with band energies (2 atoms, 432 k-points, bands at 4 k-points): 4 s on 4 vCPUs (AMD EPYC).", "Our DFT code, r²SCAN DFPT permittivity and Born charges with their ground state (2 atoms, 6×6×6 k-mesh): 22 s on 4 vCPUs (AMD EPYC).", "Our DFT code, r²SCAN DFPT Γ-point phonons with their ground state (2 atoms, 6×6×6 k-mesh): 22 s on 4 vCPUs (AMD EPYC).", "pydefect, finite-size charge corrections, 6 runs: 2 to 3 s each on 4 vCPUs, summing to 15 s.", "Its runs, timed or not, include those on the perfect crystal, and any on an element, but not those behind its hull of competing phases."]}}